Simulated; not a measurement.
{"formula": "Y2AlF9", "space_group": "P-3m1", "property": "Bader charges", "method": {"name": "r²SCAN, with Bader's analysis of the density", "program": "our DFT code", "known_error": "In our tests on over 100 crystals, our DFT code's and VASP's mean charges of an element differed by 0.01 e in the median, and by about 0.3 e at most, in perchlorates, where our DFT code's match a calculation with all the electrons."}, "notes": ["Sites are numbered by element in the order of the structure's list, and are given only where an element's atoms differ by 0.05 e or more.", "A Bader charge is not an oxidation state: in a salt it's usually smaller, and in an alloy it also counts how the atoms share the space.", "Our own script averages the atoms' charges, and gives any maximum of the density on a bond between two like atoms of a non-metal or metalloid to those atoms.", "The remaining notes are on the crystal's structure and ground state.", "The gap of a halide in r²SCAN is typically 25 to 35% too narrow, by our tests."], "structure": {"cell": {"a": 5.77, "c": 7.152}, "sites": [["Y", "2d", "1/3", "2/3", 0.309], ["Al", "1a", 0, 0, 0], ["F", "3f", 0.5, 0, 0.5], ["F", "6i", 0.1487, 0.8513, 0.1445]], "relaxed_in": "r²SCAN", "starting_structure": "a calculated one, made by putting other elements into a structure from the Materials Project or the Crystallography Open Database and relaxing it with the learned potential PET-OMat"}, "values": {"mean_charges_e": {"Y": 2.44, "Al": 2.65, "F": -0.84}, "charges_of_unlike_sites_e": {"F1": -0.8, "F2": -0.85}, "mean_basin_volumes_Å3": {"Y": 12.6, "Al": 3.0, "F": 17.1}}, "ground_state": {"method": "r²SCAN", "program": "our DFT code", "energy_above_hull_meV_per_atom": 73, "magnetic_order": "none"}, "notes_on_the_results": {"notes": ["The basins leave out 12% of the cell, where the density is under 0.001 electrons per bohr³.", "The remaining notes are on the crystal's structure and ground state.", "The crystal's relaxation began in space group P321 with 12 atoms in the primitive cell, and ended within 0.03 Å of the higher symmetry of space group P-3m1."]}, "run_times": {"this_property": ["Our DFT code, r²SCAN single point with Bader charges (12 atoms, 243 k-points): 16 s on 4 vCPUs (AMD EPYC)."]}}